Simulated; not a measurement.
{"formula": "BaEuAl4O8", "space_group": "P-31m", "property": "refractive index and optical absorption", "method": {"name": "r²SCAN by independent particles, moved to HSE06's gap, without excitons, local fields, phonons or spin–orbit coupling", "program": "dft", "known_error": "We have no test on magnets, and in our tests on 54 other crystals with direct gaps over 1.2 eV, it missed the refractive index measured below the gap by 3% on average."}, "notes": ["The onsets share the error of HSE06's gap. In our tests on three rock-salt chalcogenides of divalent europium, HSE06's gap was 1 to 1.5 eV narrower than the measured one, and we have no test on its other compounds.", "The remaining notes are on the crystal's structure and ground state.", "r²SCAN can make the volume of a compound of divalent Eu 5% too small.", "r²SCAN puts europium's filled 4f states too high, so the real gap may be much wider than r²SCAN's.", "r²SCAN can choose the wrong magnetic order, or give one to a crystal that really has none."], "caution": "Some of these results are doubtful; see the notes after them.", "structure": {"cell": {"a": 5.274, "c": 7.881}, "sites": [["Ba", "1a", 0, 0, 0], ["Eu", "1b", 0, 0, 0.5], ["Al", "4h", "1/3", "2/3", 0.2218], ["O", "2c", "1/3", "2/3", 0], ["O", "6k", 0.3631, 0, 0.2877]], "relaxed_in": "r²SCAN", "starting_structure": "a calculated one, made by putting other elements into a structure from the Materials Project or the Crystallography Open Database and relaxing it with the learned potential PET-OMat"}, "values": {"refractive_index_at_long_wavelengths": 1.7, "electronic_permittivity": 2.87, "refractive_index_at_589_nm": 1.72, "refractive_index_at_589_nm_by_polarisation": {"across c": 1.72, "along c": 1.73}, "birefringence_at_long_wavelengths": 0.003, "birefringence_at_589_nm": 0.005, "abbe_number": null, "onset_of_direct_absorption_at_1_per_μm_eV": 3.25, "onset_above_band_gap_eV": 1.04, "onset_of_direct_absorption_at_10_per_μm_eV": 4.32, "direct_absorption_at_589_nm_per_μm": 0, "efficiency_of_an_ideal_solar_cell_0.5_μm_thick_by_direct_absorption_percent": 2.6}, "ground_state": {"method": "r²SCAN", "program": "dft", "energy_above_hull_meV_per_atom": 17, "magnetic_order": "ferromagnetic", "kind_of_order_is_decided_in_this_method": false}, "notes_on_the_results": {"notes": ["Every transition is moved up by 2.07 eV, which makes the least direct gap 2.22 eV, as in HSE06. That is also its band gap, to within 0.02 eV.", "The transition across r²SCAN's least direct gap, at Γ, is forbidden or nearly so: its Kane energy 2|p|²/m is under 0.01 eV. No transition at that point up to 3.0 eV higher has a mean Kane energy of 1 eV.", "Direct absorption that is under 1 per μm, but can still matter in a thick piece, begins at the least direct gap of 2.22 eV.", "Some polarisation reaches 1 per μm at 3.24 eV, and at 3.35 eV all of them do, a spread of 0.11 eV. By axis, it is first reached at 3.24 eV across c and 3.35 eV along c.", "Up to 9 eV, the mean ε₂, smoothed by 0.1 eV, has peaks of 0.40 at 3.5 eV and 0.74 at 4.3 eV.", "The mean index rises by 0.0236 from 656 to 486 nm, for an Abbe number of 30.6, which doesn't count, since the crystal absorbs at or near those wavelengths.", "Sunlight (AM1.5G) offers 10.4 mA/cm² above the band gap of 2.21 eV, of which a film 500 nm thick on a mirror, with no reflection at its front, absorbs 1.5. With only the radiative loss of a perfect absorber with that gap, a film's efficiency would be 2.6%. That is as uncertain as the absorption near the edge.", "The shift exceeds the gap that it corrects, so the strength of the absorption near the edge is uncertain. Where that absorption is strong, the index is uncertain too, even at long wavelengths. In a magnet one shift for all transitions is crude, and those within an ion's own shell, which colour many such crystals, are missing. r²SCAN misplaces the f levels of Eu, so the transitions from or to them are unreliable.", "The remaining notes are on the crystal's structure and ground state.", "The crystal lies 17 meV per atom above another structure of this formula, one built by analogy with a form of BaSrAl₄O₈, in space group Imm2.", "The magnetic order is undecided, since the lowest states are too close to rank with confidence.", "The gap depends on the order: in r²SCAN and on the same k-points, another state, with opposed spins and no net moment, has a gap that is 0.06 eV wider."]}, "run_times": {"this_property": ["HSE06 single point with band energies (14 atoms, 48 k-points, bands at 2 k-points, spin-polarised): 35 s on 16 vCPUs (Intel Xeon).", "r²SCAN single point with independent-particle optics (14 atoms, 192 k-points, 106 bands, k·p interpolation between the k-points, spin-polarised): 89 s on 4 vCPUs (Intel Xeon).", "r²SCAN single point with independent-particle optics (14 atoms, 192 k-points, 1 k-point for the optics, 34 empty bands, spin-polarised): 64 s on 4 vCPUs (Intel Xeon).", "Together these used 20 vCPU-minutes."]}}